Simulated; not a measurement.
{"formula": "Sc4GeSiC", "space_group": "Cmcm", "property": "optical response and colour of a metal", "method": {"name": "r²SCAN", "program": "dft", "known_error": "In our tests on 21 metals, its reflectance near 633 nm missed the measured one by 4 percentage points in the median, but by 19 to 28 in copper, TiN and AuAl₂, and in an earlier test by 38 in VN."}, "notes": ["The spectrum is that of independent particles, without local fields or spin–orbit coupling. The free electrons' damping isn't calculated, but taken as 0.1 eV. The transitions between bands are smeared by 0.1 eV, and their lifetimes, which would smooth peaks and dips, are left out.", "A reflectance is a flat surface's at normal incidence, and the colour is that of its mirror reflection in daylight. They and ε are means over polarisations. The film is free-standing and has that mean ε, and the sunlight is AM1.5G. The sphere is far smaller than the wavelength, and a value for a range is a mean over photon energy. The dip is the lowest clear local minimum from 390 to 750 nm, and its place is only rough."], "caution": "Some of these results are doubtful; see the notes after them.", "values": {"unscreened_plasma_energy_of_free_electrons_eV": null, "polarisation_of_plasmon_and_onset": "none, as they are those of the mean ε", "lowest_plasmon_eV": null, "interband_onset_eV": null, "reflectance_percent": {"450 nm": 43, "550 nm": 48, "633 nm": 49, "650 nm": 50}, "permittivity_at_633_nm": {"ε1": 7.5, "ε2": 19}, "dip_in_reflectance": {"wavelength_nm": 400, "reflectance_percent": 39}, "interband_ε2": {"0.5 eV": 21, "0.75 eV": 25, "1 eV": 18, "1.25 eV": 16, "1.5 eV": 17, "2 eV": 19, "3 eV": 11, "5 eV": 8.1}, "colour_CIELAB": {"L*": 75, "a*": -2, "b*": 6, "C*": 6}, "sunlight_absorbed_by_an_opaque_piece_percent": 53, "daylight_through_a_10_nm_film_percent": 25, "width_of_hyperbolic_range_eV": 0.0, "absorption_of_a_small_sphere_in_water_um2_per_um3": {"400 to 700 nm": 14, "700 to 1350 nm": 4.2}, "mean_interband_ε2_from_800_to_2500_nm": 19}, "structure": {"cell": {"a": 6.112, "b": 14.144, "c": 6.113}, "sites": [["Sc", "4c", 0, 0.0856, 0.25], ["Sc", "4c", 0, 0.4137, 0.25], ["Sc", "8d", 0.25, 0.25, 0], ["Ge", "4c", 0, 0.6105, 0.25], ["Si", "4c", 0, 0.8885, 0.25], ["C", "4c", 0, 0.2498, 0.25]], "relaxed_in": "r²SCAN", "starting_structure": "a calculated one from the Alexandria database"}, "ground_state": {"method": "r²SCAN", "program": "dft", "energy_above_hull_meV_per_atom": 26, "magnetic_order": "none"}, "notes_on_the_results": {"notes": ["In this method it is a semimetal, whose few free carriers depend on how the Fermi level is smeared. Their plasma energy comes out about 1.3 eV (1.1 along a, 1.5 along b and 1.1 along c), which is too rough to count as a value, and the plasmon gets none either.", "Up to 8 eV, the mean ε₂ of the transitions between bands has local peaks of 26 at 0.7 eV, 21 at 1.8 eV and 15 at 3.6 eV. It is already over 1 at 0.3 eV, the lowest energy that is looked at, so no onset is given.", "The absorption of a small sphere of it in water has no strong, clear peak between 0.5 and 5 eV, but rises to 52 μm² per μm³ by 5 eV. The sphere's plasmon needs ε₁ near −3.5 and a small ε₂.", "From 4.74 eV to 5.84 eV, ε₁ is negative for one polarisation and positive for another, and that is the widest of several such stretches. But to count as hyperbolic it has to be larger in size than ε₂ in both, and no such range is 0.05 eV wide. Within that stretch it comes nearest at 5.29 eV, where ε is −2.7 + 9.6i along a, 2.4 + 8.6i along b and −2.7 + 9.6i along c."]}, "run_times": {"this_property": ["r²SCAN single point with independent-particle optics (14 atoms, 216 k-points, 108-point k-mesh for the optics, 184 bands, k·p interpolation between the k-points): 2.9 min on 4 vCPUs (AMD EPYC)."]}}